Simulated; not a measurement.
{"property": "how strain changes a hop's barrier", "host": "zinc-blende BAs", "formula": "BAs", "defect": "an interstitial Ti", "symbol": "Ti_i", "method": "Plane-wave PAW DFT, in a supercell of 256 sites with one k-point away from Γ, Gaussian smearing of 0.01 eV and no symmetry, at 0 K and without vibrations, dispersion or spin–orbit coupling. The starts are the lowest form and the highest saddle of the lowest path for long-range travel that a search with elastic bands had found in r²SCAN, without strain and with an older build. r²SCAN relaxed the atoms to 0.005 eV/Å without strain, and to 0.01 at each strain of the series. The saddle, to twice those forces, came from a minimum-mode search that tested its curvature and order once but not its ends, and was mostly followed by relaxations across that mode and our own Newton steps along it. HSE06 and PBEsol each moved the atoms again, without strain. Each method has its own lattice and elastic constants, and its cutoff's middle is 450 eV in r²SCAN, 390 eV in HSE06 and 390 eV in PBEsol. Each relaxed cell was searched for lower electronic states, with an open shell's net spin held. A strained one starts from the unstrained structure and magnetic order, so another form may come lower under strain. Dipoles come from the stress less the perfect supercell's, averaged over the defect's own symmetry.", "known_error": "This kind missed its check against measurements. The main methods missed five measured migration volumes, all small, by 93% of their mean size on average. Only one was in a host with a gap, germanium, where r²SCAN has the right sign but over twice the size. No saddle's anisotropy was checked. A migration volume can depend on the supercell's size, mostly in oxides and Ge. In r²SCAN a larger supercell changed 13 of 77 migration volumes by over 10% and 0.5 Å³, with a median of 19% among those. Ten of them were among the 32 in oxides, and two among the five in Ge.", "definitions": "Strain and stress are positive in tension. The conventional cell's a lies along x and its b in the plane of x and y, and tensors are listed as xx, yy, zz, yz, xz and xy. The elastic dipole is minus the formation energy's slope in the strain, with the atoms' chemical potentials fixed. The relaxation volume is that energy's slope in the pressure, where 1 Å³ is 6.24 meV/GPa. It's the crystal's change of volume at a fixed number of sites. An atom's listed neighbours are only its nearest, and may leave out bonds that are over about a tenth longer. The barrier is the saddle's energy over the lowest form's, which needn't lie beside it, and leaves out the defect's formation. The migration dipole is the saddle's less the mean over the lowest form's orientations, and a positive migration volume means that pressure raises the barrier. Under biaxial strain the crystal is a film on the named plane with a free face, and under uniaxial stress a bar along the named direction with free sides, both by linear elasticity. Slopes are for the printed orientation under each equivalent plane or direction. The series takes at each sign the one that lowers the energy most, as if the defect could turn, and does so for the form and the saddle separately, so it gives the easiest copy of this hop, which needn't be enough for long-range travel. The barrier's slopes hold only while a strain splits the lowest form's orientations by less than kT.", "notes": ["This charge needn't be the stable one at a given Fermi level.", "In r²SCAN the program doubted the state or energy of the saddle (changed_orbitals)."], "host_crystal": {"space_group": "F-43m", "a_b_c_Å": {"r²SCAN": [4.785, 4.785, 4.785], "HSE06": [4.771, 4.771, 4.771], "PBEsol": [4.768, 4.768, 4.768]}, "volume_per_atom_Å3": {"r²SCAN": 13.69, "HSE06": 13.58, "PBEsol": 13.55}, "bulk_modulus_GPa": {"r²SCAN": 140, "HSE06": 146, "PBEsol": 140}, "elastic_constants_in_r²SCAN_GPa": {"C11": 289, "C12": 66, "C44": 157}, "band_gap_eV": {"r²SCAN": 1.38, "HSE06": 1.82, "PBEsol": 1.08}, "gap_under_pressure_meV_per_GPa": {"r²SCAN": -7.0, "HSE06": -6.7, "PBEsol": -7.1}}, "lowest_form": {"charge": 0, "net_spin_μB": 2, "structure_in_r²SCAN": {"point_group_within_0.04_Å": "3m", "in_words": "One Ti lies between the sites, with 4 B at 2.08 to 2.17 Å and 6 As at 2.53 to 2.55 Å. The largest moments, in μB, are 0.79 on Ti, 0.12 on As, 0.12 on As and 0.12 on As.", "nearest_atoms_Å": ["Ti 0.00 0.00 0.00", "B -1.20 -1.20 1.20", "B 1.25 1.25 1.26", "B 1.25 -1.26 -1.25", "B -1.26 1.25 -1.25", "As 0.02 0.02 -2.53", "As 2.53 0.02 -0.02", "As 0.02 2.53 -0.02", "As 0.05 0.05 2.54", "As 0.05 -2.54 -0.05", "As -2.54 0.05 -0.05"]}, "Bader_charges_and_volumes_in_r²SCAN": "Ti +1.11 e and 9.2 Å³; the perfect host's As -0.21 e and 18.7 Å³; the perfect host's B +0.21 e and 8.7 Å³", "elastic_dipole_eV": {"r²SCAN": [14.3, 14.3, 14.3, 1.0, 1.0, -1.0], "HSE06": [14.2, 14.2, 14.2, 1.0, 1.0, -1.0], "PBEsol": [13.1, 13.1, 13.1, 0.7, 0.7, -0.7]}, "relaxation_volume_Å3": {"r²SCAN": 16.3, "HSE06": 15.6, "PBEsol": 15.0}}, "saddle": {"charge": 0, "net_spin_μB": 2, "structure_in_r²SCAN": {"point_group_within_0.04_Å": "1", "in_words": "One Ti lies between the sites, with 3 B at 2.15 to 2.27 Å, 3 As at 2.29 to 2.35 Å and 1 As at 2.91 Å. The host's other largest moves are As by 0.42 Å, As by 0.38 Å, As by 0.36 Å and B by 0.34 Å. The largest moments, in μB, are 1.09 on Ti.", "nearest_atoms_Å": ["Ti 0.00 0.00 0.00", "B -0.41 -2.01 0.67", "B 2.00 0.35 0.74", "B -0.68 0.59 -2.08", "As 0.57 2.02 -0.92", "As -2.02 -0.64 -0.94", "As 0.82 -0.84 2.04", "As -1.70 1.70 1.64"]}, "Bader_charges_and_volumes_in_r²SCAN": "Ti +1.13 e and 9.8 Å³", "elastic_dipole_eV": {"r²SCAN": [18.4, 21.4, 22.4, -10.6, 12.0, -4.5], "HSE06": [17.6, 21.6, 23.1, -11.2, 11.0, -4.9], "PBEsol": [17.4, 20.1, 20.4, -9.6, 11.1, -3.0]}, "relaxation_volume_Å3": {"r²SCAN": 23.7, "HSE06": 22.9, "PBEsol": 22.0}}, "hop": {"largest_moves_between_its_ends": "Ti by (1.2, -1.0, -1.1) Å", "barrier_eV": {"r²SCAN": 2.89, "HSE06": 2.96, "PBEsol": 3.05}, "migration_dipole_eV": {"r²SCAN": [4.1, 7.1, 8.1, -10.6, 12.0, -4.5], "HSE06": [3.4, 7.4, 8.9, -11.2, 11.0, -4.9], "PBEsol": [4.2, 7.0, 7.3, -9.6, 11.1, -3.0]}, "migration_volume_Å3": {"r²SCAN": 7.4, "HSE06": 7.2, "PBEsol": 7.0}, "slopes_of_the_barrier": {"meV_per_%_of_biaxial_strain": {"(0 0 1)": {"r²SCAN": -75, "HSE06": -65, "PBEsol": -74}, "(0 1 0)": {"r²SCAN": -89, "HSE06": -88, "PBEsol": -79}, "(1 0 0)": {"r²SCAN": -134, "HSE06": -147, "PBEsol": -121}}, "meV_per_%_of_strain_under_uniaxial_stress": {"[1 1 0]": {"r²SCAN": 9, "HSE06": 18, "PBEsol": -6}, "[1 -1 0]": {"r²SCAN": -83, "HSE06": -82, "PBEsol": -66}, "[1 0 -1]": {"r²SCAN": 78, "HSE06": 69, "PBEsol": 75}, "[0 1 1]": {"r²SCAN": 41, "HSE06": 42, "PBEsol": 39}, "[0 1 -1]": {"r²SCAN": -173, "HSE06": -186, "PBEsol": -157}, "[1 0 1]": {"r²SCAN": -166, "HSE06": -155, "PBEsol": -152}}}, "classical_rates_with_an_assumed_prefactor_of_1e13_per_s": {"at_400_°C": {"log10_of_hops_per_s": {"r²SCAN": -8.7, "HSE06": -9.2, "PBEsol": -9.8}, "factor_at_1_GPa_of_pressure": {"r²SCAN": 0.45, "HSE06": 0.46, "PBEsol": 0.47}, "range_of_the_methods_in_decades": 1.2}}}, "agreement_of_the_methods": "Each of the defect's volumes and slopes has 3 methods. Of the 12 that aren't close to zero, they differ on the sign of 1 (the uniaxial slope for the barrier on [1 1 0]), and their range is a median 12% of the largest size.", "series_in_r²SCAN": {"hydrostatic_pressure": {"volume_change_%": [-1.5, 0.0, 1.5], "pressure_GPa": [2.18, 0.0, -2.04], "lowest_form": {"change_in_formation_energy_meV": [219, 0, -210], "mean_distance_from_Ti_to_its_4_nearest_B_Å": [2.138, 2.148, 2.157]}, "saddle": {"change_in_formation_energy_meV": [316, 0, -307], "mean_distance_from_Ti_to_its_3_nearest_B_Å": [2.181, 2.192, 2.204]}, "barrier_eV": [2.991, 2.894, 2.797]}, "biaxial_strain_on_(0 0 1)_unless_another_is_named": {"strain_%": [-2.0, -1.0, 0.0, 1.0, 2.0], "stress_GPa": [-7.02, -3.38, 0.0, 3.12, 6.01], "volume_change_per_unit_strain": 1.54, "lowest_form": {"change_in_formation_energy_meV": [416, 209, 0, -230, -477], "mean_distance_from_Ti_to_its_4_nearest_B_Å": [2.129, 2.138, 2.148, 2.157, 2.165]}, "saddle": {"plane": ["(0 0 1)", "(0 0 1)", null, "(1 0 0)", "(1 0 0)"], "change_in_formation_energy_meV": [544, 282, 0, -363, -740], "mean_distance_from_Ti_to_its_3_nearest_B_Å": [2.172, 2.183, 2.192, 2.203, 2.215]}, "barrier_eV": [3.022, 2.967, 2.894, 2.761, 2.631]}, "uniaxial_stress_along_[1 1 0]_unless_another_is_named": {"strain_%": [-1.0, 0.0, 1.0], "stress_GPa": [-3.29, 0.0, 3.1], "volume_change_per_unit_strain": 0.76, "lowest_form": {"direction": ["[1 1 0]", null, "[1 -1 0]"], "change_in_formation_energy_meV": [88, 0, -125], "mean_distance_from_Ti_to_its_4_nearest_B_Å": [2.145, 2.148, 2.154]}, "saddle": {"direction": ["[1 0 -1]", null, "[0 1 -1]"], "change_in_formation_energy_meV": [22, 0, -287], "mean_distance_from_Ti_to_its_3_nearest_B_Å": [2.19, 2.192, 2.205]}, "barrier_eV": [2.828, 2.894, 2.732]}}, "run_times": ["r²SCAN relaxation and search for lower states of the perfect supercell, in the DFT code (256 atoms): 276 s on 16 vCPUs (AMD EPYC).", "r²SCAN relaxation and search for lower states, in the DFT code (257 atoms): 863 s on 16 vCPUs (AMD EPYC 9755).", "r²SCAN relaxations and searches for lower states under strain of the perfect supercell, in the DFT code, 7 runs (256 atoms): 374 to 1,240 s each on 16 vCPUs (AMD EPYC, Intel Xeon).", "r²SCAN relaxations and searches for lower states under strain, in the DFT code (257 atoms): 10,256 s on 16 vCPUs (Intel Xeon).", "r²SCAN saddle search and search for lower states, in the DFT code (257 atoms): 12,145 s on 16 vCPUs (Intel Xeon).", "r²SCAN saddle searches and searches for lower states under strain, in the DFT code (257 atoms): 6,412 s on 16 vCPUs (AMD EPYC).", "HSE06 relaxation and search for lower states of the perfect supercell, in the DFT code (256 atoms): 41 s on one H200.", "HSE06 relaxation and search for lower states, in the DFT code (257 atoms): 64 s on one H100.", "HSE06 saddle search and search for lower states, in the DFT code (257 atoms): 215 s on one H100.", "PBEsol relaxation and search for lower states of the perfect supercell, in the DFT code (256 atoms): 328 s on 16 vCPUs (AMD EPYC 9755).", "PBEsol relaxation and search for lower states, in the DFT code (257 atoms): 357 s on 16 vCPUs (Intel Xeon 6975P-C).", "PBEsol saddle search and search for lower states, in the DFT code (257 atoms): 1,208 s on 16 vCPUs (Intel Xeon 6975P-C)."]}